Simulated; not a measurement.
{"formula": "BiP5", "space_group": "P2_1/m", "property": "plasma frequency and Fermi velocity", "method": {"name": "r²SCAN", "program": "The DFT code and BoltzTraP2 26.3.1", "known_error": "In our tests on 28 metals, its plasma frequencies missed the measured ones by 13% in the median and were mostly too high, most of all in the magnets Fe and FeSn, at 1.7 and 2.6 times the measured."}, "notes": ["BoltzTraP2 interpolated the bands from 12440 irreducible k-points. The sums over the Fermi surface are at 300 K, without spin–orbit coupling. The plasma frequency is Drude's, unscreened. All electrons are taken to have one mean free path λ, which isn't calculated. Correlations that make electrons heavier are left out."], "caution": "Some of these results are doubtful; see the notes after them.", "structure": {"cell": {"a": 5.068, "b": 9.592, "c": 5.591, "beta": 101.73}, "sites": [["Bi", "2e", 0.0215, 0.25, 0.4153], ["P", "2e", 0.3221, 0.25, 0.8982], ["P", "4f", 0.2961, 0.5193, 0.4002], ["P", "4f", 0.37, 0.585, 0.0455]], "relaxed_in": "r²SCAN", "starting_structure": "a calculated one from the Open Quantum Materials Database"}, "values": {"plasma_frequency_eV": 0.54, "rms_fermi_velocity_1e5_m_per_s": 3.13, "resistivity_times_mean_free_path_1e-16_ohm_m2": 555, "lowest_plasma_frequency_eV": 0.38, "highest_plasma_frequency_eV": 0.69, "resistivity_times_mean_free_path_along_best_axis_1e-16_ohm_m2": 365, "resistivity_times_mean_free_path_along_worst_axis_1e-16_ohm_m2": 946}, "ground_state": {"method": "r²SCAN", "program": "dft", "energy_above_hull_meV_per_atom": 55, "magnetic_order": "none"}, "notes_on_the_results": {"notes": ["The plasma frequency is 0.69 eV at 3° from [10−1], 0.51 along b and 0.38 at 3° from [101], with a root mean square of 0.54. On their own k-mesh, these sums have 0.025 states per eV and atom at the Fermi level.", "The resistivity times λ is 365 × 10⁻¹⁶ Ω m² along [10−1], 620 along b and 946 at 5° from [101], with a harmonic mean of 555.", "In this method it has few carriers, whose number rests on a slight overlap of the bands, so these figures are only rough.", "The remaining notes are on the crystal's structure and ground state.", "The ground state's bands, in r²SCAN, touch or overlap only slightly, and that functional can close a real gap.", "Spin–orbit coupling takes the ground state's density of states at the Fermi level from 0.03 to 0.08 per eV per atom. The coupling's change in the states at the Fermi level is only rough, above all near a band's edge, since its tetrahedra aren't corrected for the bands' curvature."]}, "run_times": {"this_property": ["r²SCAN single point with band energies, 18 runs (12 atoms, 168 k-points): from 9 s (bands at 93 k-points) to 84 s (bands at 2,073 k-points) on 16 vCPUs, summing to 10 min.", "BoltzTraP2, band interpolation and Boltzmann transport, 4 runs (12 atoms, 3 bands): from 3 s (93 irreducible k-points) to 9 s (1,620 irreducible k-points) on 4 vCPUs, summing to 19 s.", "BoltzTraP2, band interpolation and Boltzmann transport, 2 runs (12 atoms, 3 bands): 59 s (4,463 irreducible k-points) and 6.3 min (12,440 irreducible k-points) on 32 vCPUs (AMD EPYC).", "Together these used 6.7 vCPU-hours."]}}